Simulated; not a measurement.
{"formula": "Sc3C4", "space_group": "P4/mnc", "property": "core-level shift in X-ray photoemission", "of": {"line": "Sc 2p", "reference": "scandium, in space group 194"}, "method": {"name": "r²SCAN without spin–orbit coupling, with a core electron lifted to the Fermi level on one atom in a supercell of 140 atoms, and the valence electrons relaxed (ΔSCF). Our own script subtracts the reference crystal's result", "program": "VASP 6.6.1", "known_error": "In our tests on 43 lines of metals it missed the measured shifts by 0.3 eV on average, and Pd's and Pt's in intermetallics were about 0.6 too high."}, "notes": ["The sites of Sc are numbered as the structure lists them, and a value without a site is the mean over its atoms.", "A positive shift is a higher binding energy than the reference's. The initial-state part is from the level's depth in the ground state, and the screening part is positive where the hole is screened less well than in the reference. Satellites, vibrations and surfaces are left out.", "The level's depth is from the crystal's own cell, and the screening part from two runs of the supercell with the same settings, with the hole and without. There the hole's atom is a species of its own, and the others may have softer PAW files.", "The reference was calculated at its measured structure."], "structure": {"cell": {"a": 7.502, "c": 15.034}, "sites": [["Sc", "2a", 0, 0, 0], ["Sc", "4e", 0, 0, 0.3123], ["Sc", "8h", 0.1985, 0.4032, 0], ["Sc", "16i", 0.1, 0.7127, 0.1434], ["C", "4e", 0, 0, 0.1569], ["C", "4e", 0, 0, 0.4574], ["C", "8g", 0.3502, 0.8502, 0.25], ["C", "8h", 0.1063, 0.6966, 0], ["C", "16i", 0.0975, 0.3071, 0.3322]], "relaxed_in": "r²SCAN", "starting_structure": "a calculated one from the Materials Project"}, "values": {"binding_energy_from_the_fermi_level_eV": 398.37, "binding_energy_shift_eV": 0.07, "initial_state_part_eV": -0.68, "screening_part_eV": 0.75, "binding_energy_from_the_fermi_level_by_site_eV": {"Sc1": 397.89, "Sc2": 398.75, "Sc3": 398.39, "Sc4": 398.32}, "binding_energy_shift_by_site_eV": {"Sc1": -0.41, "Sc2": 0.45, "Sc3": 0.09, "Sc4": 0.02}, "initial_state_part_by_site_eV": {"Sc1": -1.46, "Sc2": -0.2, "Sc3": -0.61, "Sc4": -0.74}, "screening_part_by_site_eV": {"Sc1": 1.05, "Sc2": 0.65, "Sc3": 0.7, "Sc4": 0.75}, "counted_from": "the Fermi level", "reference_counted_from": "the Fermi level"}, "ground_state": {"method": "r²SCAN", "program": "our DFT code", "energy_above_hull_meV_per_atom": 0, "magnetic_order": "none"}, "run_times": {"this_property": ["VASP, r²SCAN ground state with its core levels, 2 runs: 26 s (2 atoms, 5,200 k-points) and 39 min (70 atoms, 100 k-points) on 16 vCPUs (AMD EPYC).", "VASP, r²SCAN ΔSCF core-level binding energy from a ground state and a core-hole run, 5 runs: from 11 min (36 atoms, 48 k-points) to 71 min (140 atoms, 18 k-points) on 16 vCPUs, summing to 3.6 h.", "Together these used 69 vCPU-hours.", "Its runs, timed or not, include those on its reference."]}}